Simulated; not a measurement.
{"formula": "ZrCoRhZn", "space_group": "F-43m", "property": "magnetic moments under pressure", "method": {"name": "r²SCAN, from cells of slightly less and more volume with the shape and atoms relaxed, at 0 K", "program": "dft", "known_error": "In our tests of r²SCAN on three strongly magnetic metals, the net moment's fall with pressure was within 12% of the measured one in two of them, but three times too small in YFe₂, and in 29 crystals whose d ln m/d ln V was 1 or more, another meta-GGA found no magnetic order in half, and typically differed by a factor of two in the rest."}, "notes": ["The remaining notes are on the crystal's structure and ground state.", "r²SCAN puts the magnetic metals Cr, Fe and Co too low in energy beside many of their compounds, so one that has been made can seem unstable, most of all where that element is among its competing phases.", "r²SCAN can give a metal moments that are too large, or that the real one lacks, and can choose the wrong order."], "caution": "The crystal's structure or ground state is in some doubt; see the notes after the results.", "structure": {"cell": {"a": 6.17}, "sites": [["Zr", "4a", 0, 0, 0], ["Co", "4c", 0.25, 0.25, 0.25], ["Rh", "4d", 0.75, 0.75, 0.75], ["Zn", "4b", 0.5, 0.5, 0.5]], "relaxed_in": "r²SCAN", "starting_structure": "a calculated one from the Open Quantum Materials Database"}, "values": {"log_moment_slope_with_log_volume": 3.37, "hydrostatic_bulk_modulus_GPa": 155}, "ground_state": {"method": "r²SCAN", "program": "dft", "energy_above_hull_meV_per_atom": 60, "magnetic_order": "antiferromagnetic"}, "notes_on_the_results": {"notes": ["With 2% less and more volume (steps of 0.02 in ln V), and the shape and atoms relaxed, in the same magnetic order, the pressure changes by +3.24 and −2.96 GPa, which is a bulk modulus of 155 GPa.", "The integral of the spin density's size, which is 0.40 μB per atom, changes by −7.08% when squeezed and by +6.38% when stretched, so d ln m/d ln V is 3.37.", "The remaining notes are on the crystal's structure and ground state.", "In its magnetic order, a distortion strains the crystal by up to 1.1%, which is averaged out in the structure that is given."]}, "run_times": {"this_property": ["r²SCAN relaxation in a fixed cell, 5 runs (16 atoms, 392 k-points, spin-polarised, 1 step): 35 to 40 s each on 16 vCPUs (AMD EPYC), summing to 3.0 min."]}}